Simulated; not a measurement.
{"formula": "CuWO4", "space_group": "P-1", "property": "lattice thermal conductivity", "of": {"temperature_K": 600}, "method": {"name": "the phonons' Boltzmann equation with three-phonon, four-phonon and isotope scattering but none by spins, and wave-like tunnelling between branches, on forces from r²SCAN", "program": "The DFT code, phono3py 4.13 and FourPhonon 1.3, with our own scripts for the force constants", "known_error": "In our test of r²SCAN near 300 K on 7 crystals with such strongly damped phonons, it was typically a factor of 1.4 from the measured value, and mostly too low. None of those was a metal or a magnet, or held hydrogen."}, "notes": ["The crystal is taken as perfectly ordered, and any mixing of its elements on one kind of site, as in a solid solution, would usually lower the conductivity, and greatly if their masses differ widely.", "The conductivity is a mean over directions, for the perfect lattice as it is at 0 K, whether or not that survives to this temperature.", "The force constants were fitted to the forces in 70 randomly displaced supercells, with Born charges found by perturbation theory with PBEsol+U, on the crystal as relaxed in that, with a U of 7 eV on Cu and 6.2 eV on W.", "The forces are those of the antiferromagnetic state that was calculated, at 0 K. Heat that the spins carry is left out, and so is their scattering of phonons. That scattering would lower the lattice's part, above all where the spins are disordered. In our test at 300 K, MnF₂, MnO and MnTe, and NiO and Fe₂O₃ with a U, came out at 0.7 to 1.4 times their measured conductivities, but Cr₂O₃ at 3.4 times.", "The strongest bonds set the cubic forces' share, which says little of a loosely held atom.", "The carriers' medians are weighted by the heat that each mode carries, and that of the free path needn't be the product of the other two. These medians follow whichever modes still carry the heat, so more scattering can raise them.", "The carriers' speed along a direction is only its part that way, and the figures that name no direction are of the mean.", "Branches are counted from the lowest at each wavevector.", "The phonons' mesh has 729 wavevectors, and a listed mode's share of the heat is that of all its equivalent wavevectors together. The modes nearest Γ also stand for the longer waves that the mesh misses, so their shares, and those of the lowest frequencies, depend on the mesh. The four-phonon rates are sampled at random, so the lifetime and share of a mode that is scattered mostly that way can be far off.", "Tunnelling between branches is in the conductivity, and is left out of the shares of the heat and of the medians.", "The grains' walls are taken to scatter every phonon. The values by axis within one grain have the bulk crystal's tunnelling.", "The heat capacity and the diffusivity too are the vibrations' alone.", "Wavevectors q are in the reciprocal axes of the conventional cell.", "The values leave out spin–orbit coupling.", "The remaining notes are on the crystal's structure and ground state.", "A crystal with this formula and space group has been made, but this one began from another, predicted structure, and needn't have the same arrangement of atoms.", "r²SCAN can choose the wrong magnetic order, or give one to a crystal that really has none."], "caution": "Some of these results are doubtful; see the notes after them.", "structure": {"cell": {"a": 5.166, "b": 5.401, "c": 5.785, "alpha": 113.82, "beta": 91.98, "gamma": 97.29}, "sites": [["Cu", "2i", 0.2365, 0.0452, 0.1507], ["W", "2i", 0.2403, 0.4574, 0.8057], ["O", "2i", 0.086, 0.7248, 0.2054], ["O", "2i", 0.1637, 0.774, 0.7983], ["O", "2i", 0.3282, 0.2667, 0.5035], ["O", "2i", 0.3986, 0.3105, 0.0307]], "relaxed_in": "r²SCAN", "starting_structure": "a calculated one from the Open Quantum Materials Database"}, "values": {"conductivity_W_per_m_K": 3.0, "conductivity_by_axis_W_per_m_K": {"a": 2.4, "b": 3.3, "c": 2.9}, "principal_conductivities_W_per_m_K": [2.0, 2.9, 4.1], "isotopically_pure_conductivity_W_per_m_K": 3.0, "conductivity_in_100_nm_grains_W_per_m_K": 2.4, "conductivity_by_axis_within_one_100_nm_grain_W_per_m_K": {"a": 2.0, "b": 2.7, "c": 2.2}, "frequency_below_which_heat_is_carried_in_100_nm_grains_cm-1": {"50%": 61, "90%": 292}, "percent_of_heat_by_the_lowest_three_branches_in_100_nm_grains": 72, "lattice_thermal_diffusivity_mm2_per_s": 0.97, "isochoric_heat_capacity_MJ_per_m3_K": 3.11, "heat_carriers": {"median_free_path_nm": 16, "median_speed_km_per_s": 2.6, "median_lifetime_ps": 5.5, "percent_of_heat_capacity_that_carries_half_the_heat": 0.79}, "heat_carriers_along_the_best_direction": {"median_speed_km_per_s": 2.4, "median_lifetime_ps": 5.8, "percent_of_heat_capacity_that_carries_half_the_heat": 0.43}, "heat_carriers_along_the_worst_direction": {"median_speed_km_per_s": 1.6, "median_lifetime_ps": 4.1, "percent_of_heat_capacity_that_carries_half_the_heat": 0.88}, "frequency_below_which_heat_is_carried_cm-1": {"50%": 51, "90%": 244}, "percent_of_heat_by_frequency_cm-1": {"0 to 50": 49, "50 to 100": 31, "100 to 150": 5, "150 to 200": 3, "200 to 250": 2, "250 to 300": 2, "300 to 350": 2, "350 to 400": 0, "over 400": 5}, "percent_of_heat_by_branch": {"1": 26, "2": 30, "3": 22, "4": 3, "5": 2, "6": 1, "7 to 36": 16}, "modes_that_carry_the_most_heat": [{"branch": 2, "at": "q = (0, 1/9, −1/9)", "equivalent_wavevectors": 2, "frequency_cm-1": 21, "speed_km_per_s": 3.0, "lifetime_ps": 58, "percent_of_heat": 3.0}, {"branch": 1, "at": "q = (1/9, 0, 0)", "equivalent_wavevectors": 2, "frequency_cm-1": 15, "speed_km_per_s": 3.3, "lifetime_ps": 41, "percent_of_heat": 2.5}, {"branch": 3, "at": "q = (0, 0, 1/9)", "equivalent_wavevectors": 2, "frequency_cm-1": 36, "speed_km_per_s": 5.2, "lifetime_ps": 19, "percent_of_heat": 2.5}, {"branch": 1, "at": "q = (0, 0, 1/9)", "equivalent_wavevectors": 2, "frequency_cm-1": 13, "speed_km_per_s": 2.2, "lifetime_ps": 88, "percent_of_heat": 2.3}, {"branch": 3, "at": "q = (0, 1/9, −1/9)", "equivalent_wavevectors": 2, "frequency_cm-1": 40, "speed_km_per_s": 5.6, "lifetime_ps": 11, "percent_of_heat": 1.8}, {"branch": 3, "at": "q = (0, 1/9, 0)", "equivalent_wavevectors": 2, "frequency_cm-1": 44, "speed_km_per_s": 5.9, "lifetime_ps": 9.7, "percent_of_heat": 1.8}, {"branch": 2, "at": "q = (1/9, 0, 0)", "equivalent_wavevectors": 2, "frequency_cm-1": 21, "speed_km_per_s": 3.2, "lifetime_ps": 29, "percent_of_heat": 1.7}, {"branch": 2, "at": "q = (0, 0, 1/9)", "equivalent_wavevectors": 2, "frequency_cm-1": 16, "speed_km_per_s": 2.6, "lifetime_ps": 40, "percent_of_heat": 1.4}], "heat_capacity_weighted_anharmonic_linewidth_percent_of_frequency": 4.4, "cubic_forces_at_classical_thermal_displacements_percent_of_harmonic": 21, "four_phonon_percent_of_heat_carrying_phonons_scattering": 18, "tunnelling_percent_of_conductivity": 14}, "ground_state": {"method": "r²SCAN", "program": "dft", "energy_above_hull_meV_per_atom": 46, "magnetic_order": "antiferromagnetic"}, "notes_on_the_results": {"notes": ["The direction of the lowest principal value lies 26° from a.", "The conductivity would be 22% higher without four-phonon scattering, and 1% lower in the relaxation-time approximation.", "Our own correction for the longest sound waves, which phono3py's mesh samples poorly, gives 12% of the conductivity.", "Tunnelling isn't calculated again for the mean values without four-phonon scattering, with one isotope of each element and in grains, but is held at 0.42 W/(m K).", "By the fitted force constants, the lowest optical mode at Γ is 81 cm⁻¹, with 70% of its kinetic energy on W, 16% on Cu and 14% on O; and the lowest mode of the waves that double the cell, at q = (0, 1/2, 0), is 43 cm⁻¹, moving the atoms mostly along a, with 75% of its kinetic energy on W and 25% on O.", "At 600 K its phonons are strongly damped. Heat then also shifts their frequencies, which is left out, and can change the value by a third or more.", "A separate calculation of its harmonic spectrum, by frozen waves, found no imaginary mode at its own wavevectors.", "The remaining notes are on the crystal's structure and ground state.", "Another structure of this formula, a measured one (COD 2101692) in space group P-1 too but with its atoms arranged differently, lies 41 meV per atom below the crystal.", "Without a U, the gap in r²SCAN of a compound with moments on an open d shell can be several times too narrow."]}, "run_times": {"this_property": ["Drawing of randomly displaced supercells: 3 s on 4 vCPUs (Intel Xeon).", "r²SCAN single point, 74 runs (spin-polarised): from 28 s (72 atoms, 2×2×2 k-mesh) to 3.0 min (120 atoms, 12 k-points) on 16 vCPUs (AMD EPYC), summing to 86 min.", "PBEsol+U single point, 4 runs (24 atoms, spin-polarised): from 19 s (24 k-points, light settings) to 31 s (36 k-points) on 4 vCPUs (AMD EPYC), summing to 93 s.", "PBEsol+U single point (24 atoms, 144 k-points, spin-polarised): 49 s on 16 vCPUs (AMD EPYC).", "PBEsol+U search for the lowest filling of the orbitals, 2 runs (24 atoms, 12 k-points, spin-polarised, light settings): 18 to 37 s each on 4 vCPUs (AMD EPYC).", "PBEsol+U relaxation (24 atoms, 36 k-points, spin-polarised, 9 steps): 28 s on 16 vCPUs (AMD EPYC).", "PBEsol+U single point with band energies, 3 runs (24 atoms, 144 k-points, spin-polarised): from 32 s (bands at 15 k-points) to 63 s (bands at 131 k-points) on 16 vCPUs (AMD EPYC), summing to 2.2 min.", "PBEsol+U DFPT permittivity and Born charges with their ground state (24 atoms, 60 k-points, 144-point k-mesh for the field's response in a reduced basis, spin-polarised): 14 min on 16 vCPUs (AMD EPYC).", "phono3py and FourPhonon, phonon Boltzmann transport with three-phonon scattering and randomly sampled four-phonon processes, after a fit of force constants to given forces (12 atoms, 729 three-phonon q-points): 8.8 min on 16 vCPUs (AMD EPYC).", "Together these used 30 vCPU-hours."]}}